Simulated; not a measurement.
{"formula": "LaAsP", "space_group": "P2_1/c", "property": "relaxed structure and formation energy", "method": {"name": "r²SCAN", "program": "dft", "known_error": "On compounds other than oxides and halides in our tests, it missed measured formation enthalpies by 0.06 eV per atom and volumes by 1.6% on average. Its competing phases and elements may have used any of our builds. Put on one zero, their energies agreed within 0.13 meV per atom in nine of ten, but about one magnetic run in fifty ended in another state."}, "notes": ["A learned potential took the relaxation's first steps, and DFT finished it. No distortion of lower symmetry was looked for, except any that an order of spins or orbitals brings, so the crystal may be unstable against one.", "The hull is built from a list of measured and predicted phases of these elements, in the same method. Most of those were relaxed by a learned potential and then loosely by DFT, which in a few left the potential's cell as it was.", "Our list of phases has no other structure of this formula, so none was compared."], "caution": "Some of these results are doubtful; see the notes after them.", "values": {"formation_energy_eV_per_atom": -1.231, "energy_above_hull_meV_per_atom": 29, "cohesive_energy_eV_per_atom": 4.63, "band_gap_eV": 0.21, "gap_is_direct": false, "least_direct_gap_eV": 0.99, "density_g_per_cm3": 5.59, "volume_Å3_per_atom": 24.23, "magnetic_order": "none", "dimensions_of_bonding": 3, "is_polar": false, "nearest_neighbours_Å": {"As–P": 2.34, "La–P": 3.01}, "neighbours": {"La": "5 P at 3.01 to 3.23 Å and 4 As at 3.13 to 3.26 Å [1 more As at 3.93 Å]", "As": "1 P at 2.34 Å, 1 As at 2.51 Å (P–As–As 107°) and 4 La at 3.13 to 3.26 Å", "P": "1 As at 2.34 Å and 5 La at 3.01 to 3.23 Å"}, "lowest_mixture_of_other_formulas": [{"formula": "LaAs", "space_group": "Fm-3m", "share_of_atoms": 0.4, "formation_energy_eV_per_atom": -1.838, "structure_is_from": "the Materials Project"}, {"formula": "LaP5", "space_group": "P2_1/m", "share_of_atoms": 0.4, "formation_energy_eV_per_atom": -0.693, "structure_is_from": "the Materials Project"}, {"formula": "LaAs2", "space_group": "P2_1/c", "share_of_atoms": 0.2, "formation_energy_eV_per_atom": -1.237, "structure_is_from": "the Materials Project"}], "energy_above_that_mixture_meV_per_atom": 29}, "structure": {"cell": {"a": 4.172, "b": 6.858, "c": 10.583, "beta": 106.2}, "sites": [["La", "4e", 0.0884, 0.1782, 0.3582], ["As", "4e", 0.2857, 0.627, 0.4496], ["P", "4e", 0.4701, 0.1575, 0.668]], "relaxed_in": "r²SCAN", "before_relaxation": {"source": "a calculated one, made by putting other elements into a structure from the Materials Project or the Crystallography Open Database and relaxing it with the learned potential PET-OMat", "space_group": "P2_1/c", "cell": {"a": 4.14, "b": 6.821, "c": 10.707, "beta": 106.72}, "sites": [["La", "4e", 0.0907, 0.1765, 0.3593], ["As", "4e", 0.2751, 0.6296, 0.4463], ["P", "4e", 0.4648, 0.156, 0.6692]]}}, "notes_on_the_results": {"notes": ["With a gap as narrow as this crystal's, r²SCAN can put the wrong valley lowest, as it does in Ge.", "Through its 5 P, La shares edges with 6 La, and corners with 8 La (La–P–La 116 to 142°). That count leaves out As.", "The formation energy is relative to double hcp La, black As (not its usual form) and black P (measured enthalpies usually start from red P or else from white P, which lies higher).", "No moments survive from a start with parallel spins.", "The band gap is indirect, from the zone-boundary point k = (0.5, 0, 0) to the zone-boundary point k = (0, 0.5, 0.5). The least direct gap lies at a point near k = (0.02, 0, −0.31). Here k is in the reciprocal axes of the conventional cell.", "In r²SCAN, a gap as narrow as this crystal's is often half the real one, or less."]}, "run_times": {"relaxation_and_ground_state": ["The learned potential PET-MAD, first guess at the structure, which DFT may not use (12 atoms): 9 s on 4 vCPUs (Intel Xeon).", "r²SCAN single point, 2 runs (12 atoms): 18 s (36 k-points, spin-polarised) and 23 s (144 k-points) on 4 vCPUs (AMD EPYC).", "r²SCAN single point (12 atoms, 192 k-points): 9 s on 16 vCPUs (AMD EPYC).", "r²SCAN relaxation (12 atoms, 72 k-points, 7 steps): 14 s on 16 vCPUs (AMD EPYC).", "r²SCAN single point with band energies, 2 runs (12 atoms, 72 k-points): 8 s (bands at 47 k-points) and 17 s (bands at 157 k-points) on 16 vCPUs (AMD EPYC).", "r²SCAN single point with band energies, 2 runs (12 atoms, 72 k-points): 14 s (bands at 10 k-points) and 17 s (bands at 25 k-points) on 4 vCPUs (AMD EPYC).", "Together these used 18 vCPU-minutes."]}}